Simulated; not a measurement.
{"formula": "Ca2RhAs2", "space_group": "C2/m", "property": "electric field gradients and quadrupole couplings", "method": {"name": "r²SCAN", "program": "dft", "known_error": "In our tests on 74 crystals, 83 quadrupole couplings of various elements lay typically 10% from the measured ones, and within 25% four times in five, though small ones can be far off."}, "notes": ["The gradients are for atoms at rest. Vzz is the tensor's principal value of largest size. A coupling is the size of eQVzz/h, for the isotope's tabulated quadrupole moment Q (Stone, IAEA, INDC(NDS)-0833, 2021). A site's number counts its element's sites in the structure's order."], "caution": "Some of these results are doubtful; see the notes after them.", "values": {"sites": {"Ca1": {"Vzz_1e21_V_per_m2": -1.5, "asymmetry": 0.18, "isotope": "43Ca", "quadrupole_coupling_size_MHz": 1.48, "highest_NQR_line_MHz": 0.317}, "Ca2": {"Vzz_1e21_V_per_m2": -1.19, "asymmetry": 0.0, "isotope": "43Ca", "quadrupole_coupling_size_MHz": 1.17, "highest_NQR_line_MHz": 0.251}, "Rh": {"Vzz_1e21_V_per_m2": 9.11, "asymmetry": 0.55}, "As1": {"Vzz_1e21_V_per_m2": 10.2, "asymmetry": 0.33, "Vzz_axis": "at 66° to its shortest bond (to Rh)", "isotope": "75As", "quadrupole_coupling_size_MHz": 76.3, "highest_NQR_line_MHz": 38.8}, "As2": {"Vzz_1e21_V_per_m2": -11.1, "asymmetry": 0.32, "Vzz_axis": "along b", "isotope": "75As", "quadrupole_coupling_size_MHz": 83.6, "highest_NQR_line_MHz": 42.5}}}, "structure": {"cell": {"a": 10.975, "b": 4.226, "c": 10.753, "beta": 120.28}, "sites": [["Ca", "4i", 0.0088, 0, 0.1679], ["Ca", "4i", 0.1676, 0, 0.6033], ["Rh", "4i", 0.2799, 0, 0.1102], ["As", "4i", 0.3419, 0, 0.9217], ["As", "4i", 0.4722, 0, 0.6407]], "relaxed_in": "r²SCAN", "starting_structure": "a calculated one from the Alexandria database"}, "ground_state": {"method": "r²SCAN", "program": "dft", "energy_above_hull_meV_per_atom": 85, "magnetic_order": "none"}, "notes_on_the_results": {"notes": ["By Löwdin's projections, As1's p orbital along the axis of Vzz holds 1.14 electrons, and the two across it 1.25 each on average; As2's p orbital along the axis of Vzz holds 1.45 electrons, and the two across it 1.31 each on average. These counts move charge from anions to cations, so they compare only between sites with like neighbours, and to about 0.03 electron. In our tests an imbalance of under 0.2 electron followed the gradient poorly.", "At Ca1, Ca2 and Rh, a coarser mesh of k-points may change the gradient by up to a quarter, or by 0.04 × 10²¹ V/m² where it is small."]}, "run_times": {"this_property": ["r²SCAN single point with electric field gradients, 2 runs (10 atoms): 21 s (900 k-points) and 49 s (2,160 k-points) on 16 vCPUs (AMD EPYC).", "r²SCAN single point (10 atoms, 480 k-points): 18 s on 16 vCPUs (AMD EPYC).", "Together these used 23 vCPU-minutes."]}}